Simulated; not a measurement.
{"defect": "C in place of Si (an antisite)", "passivant": "H", "place": "6.8 Å into the 4H-SiC from interface 1, 4H-SiC(11-20) under SiO₂", "stack": "SiO₂ on 4H-SiC(11-20)", "series": ["H beside C on the Si site of 4H-SiC in a stack of SiO₂ on 4H-SiC(11-20), by its depth at interface 1, 4H-SiC(11-20) under SiO₂"], "model": "The clean cell has 247 atoms and is 10.7 × 10.1 Å in the plane. It repeats 15 Å of 4H-SiC and 11 Å of amorphous SiO₂, with no vacuum. In the plane the 4H-SiC has r²SCAN's lattice constant (a = 3.078 Å). The film is one small, fully bonded network of about 2.2 g/cm³, which stands in for the glass. Interface 1 has seven Si–O, four C–Si and three C–O bonds to the film. Interface 2 has seven Si–O, five C–Si and two C–O bonds to the film. The cell is one of 48 networks that were annealed by switching bonds under a model of springs, with four H atoms on chosen sorts of site. The learned potential PET-MAD relaxed the lowest, and r²SCAN chose among eight for a low energy, a clean gap, a small field in the channel and a usual density. The cell was aged until 47 anneals and pushes with PET-MAD proposed nothing that r²SCAN put 0.01 eV lower. r²SCAN then relaxed its atoms and its period. A real interface has many local structures, and this is only one.", "method": "Plane-wave PAW DFT in our DFT code, with waves that fade out about a cutoff of 510 eV and end at 561, the one k-point (¼, ¼, ¼) and 0.01 eV of Gaussian smearing. The meta-GGA r²SCAN and the screened hybrid HSE06 each relaxed all the atoms, at a fixed lattice. The learned potential PET-MAD, which knows no charge, relaxed 50 starts of the bare defect and 72 with the passivant, and proposed their forms. Rough neutral single points, and then the relaxed states' orbitals, suggested which charges could be stable with the Fermi level between about -0.3 and 3.4 eV on HSE06's scale below. No charge past ±4 was tried, nor past ±2 in a cell that differs from the clean one only by an O atom or an added H. r²SCAN relaxed the likeliest forms, and any that were built by rule, with the charge +2, +1, 0, −1 or −2 when bare and +3, +2, +1, 0, −1, −2 or −3 with the passivant. In each charge that the bare defect or the passivated one held, it also relaxed any new form among the lowest two that another learned potential found from those forms and 32 or more distortions. For the bare and the passivated defect that search had two rounds, whose starts and forms are counted together, repeats included. The second had more and other distortions, and handed up to twice as many forms to r²SCAN. HSE06 relaxed the lowest of them, and further starts. Each charge's lowest state was then solved again with a free spin and a search for lower electronic states. A charge counts only if it stays at the defect, and its periodic images are removed by this study's own solution of Komsa and Pasquarello's model for layered dielectrics. The single points are only of the charges that HSE06 holds. So small a cell can't show a shallow level. A layer's band edges are calculated apart, in the same functional on a k-mesh, and lined up by the potential at its inner atoms. They are the bulk material's, and lack a thin layer's confinement, though a monolayer's are those of the lone sheet. A crystal's have r²SCAN's shift from spin–orbit coupling, which nothing else has, and a glass's lie in the tails of its bands. No energy has vibrations or temperature.", "known_errors": "Against 10 measured activation energies of H₂'s reaction with dangling bonds and of the H's loss, with zero-point terms, HSE06 was 0.35 eV off on average (16% of their size). That missed our marks, but beat predicting no change between like cases. The others' mean misses were: HISS 0.36 eV (17%), r²SCAN 0.39 eV (18%). At the Si and Ge of a channel, its barriers counted from H₂ in the gas were on average 0.33 eV too low (21%), and its energies to free an H atom 0.48 eV too high (18%). Some of the measured barriers count from H₂ dissolved in the oxide, which could move that first error by 0.1 eV (6%) either way. Those are all in Si, SiGe, SiC or SiO₂, and no other material's, passivant's or step's energy was checked. r²SCAN's anharmonic X–H stretches were on average 2.6% from 12 measured ones, some of them on free surfaces. That failed our check, as it did no better between like cases than predicting no change. Against 10 measured levels of dangling bonds at Si and SiC under SiO₂, HSE06 was 0.58 eV off on average (28% of the gap). That failed our check, as it did no better between like cases than predicting no change. On Si its +1/0 levels were on average 0.31 eV too low (28%), and its 0/−1 levels 0.13 eV too high (12%). On SiC those of a C adatom over a second-layer C, which may not be the measured centre, were 2.01 eV too high (62%). On the hollow site, which was tried afterwards, its +1/0 level was 0.43 eV too low (13%), and its 0/−1 level 0.92 eV too high (28%). Against 46 measured levels of main-group defects in bulk crystals, placed in the middle of such stacks' channels, HSE06 gave a value for 43, and was 0.13 eV off on average (7% of the gap). That missed our marks, but beat predicting no change between like cases. Against 24 measured levels of transition metals placed likewise, HSE06 was 0.18 eV off on average (13% of the gap). That passed our check. Against 9 measured levels in insulators, which are less surely assigned, HSE06 gave a value for 7, and was 0.54 eV off on average (8% of the insulator's calculated gap), mostly too low. That missed our marks, but beat predicting no change between like cases. Against 36 measured valence offsets at insulators, HSE06 was 0.73 eV off on average (36% of their size), mostly too low. That missed our marks, but beat predicting no change between like cases. HSE06's isotropic hyperfine couplings were a median of 22% from 9 measured ones. That missed our marks, but beat predicting no change between like cases. A 4×4 k-mesh moved r²SCAN's formation energies of seven defects by up to 0.03 eV (about 1%) in a stack on Si that is 12 Å wide, and a Si vacancy's by 0.18 eV (about 5%) in one of 11 Å. The search for forms had one round unless the method says two, and it can miss a lower one, above all in a glass. After one round, a harder search put some charge over 0.1 eV lower in r²SCAN in 18 of 70 random defects, by 0.55 eV on average (19% of those formation energies) and up to 1.3. After two, a third round did so in 8 of 50 others, by 0.47 eV on average (23% of those formation energies) and up to 1.0. A state with fewer than two unpaired electrons had our DFT code's light search for lower electronic states, and its standard one lowered none of 180 such states. In 139 defects, VASP's r²SCAN levels on the same structures differed by 0.02 eV on average (0.8% of the first layer's HSE06 gap). In 73 cases drawn at random, a wider search from another seed found a passivated form over 0.1 eV lower in r²SCAN for 21, by up to 3.44 eV (74% of its binding energy). In 69 cases, VASP's r²SCAN binding energy on the same structures differed by 0.03 eV on average (0.5%).", "notes": ["The lone interstitial: In HSE06's charge +1 it brings the new bonds Si85–H248 and C104–H248. In HSE06's charge −1 it brings the new bonds Si89–H248, Si101–H248, Si103–H248 and Si121–H248.", "Bare: None of the other charges that were tried gave HSE06 a deep level in that range. This cell can't show a shallow level.", "With the passivant: In charge 0 the atoms ended in different forms in HSE06 and r²SCAN, so part of their difference is one of structure.", "The interstitial H that some binding energies count from isn't at the named place in every charge. In HSE06 its charge −1 lies 5.3 Å into the 4H-SiC."], "conventions": "Edges, levels and orbitals count from each functional's own valence edge of 4H-SiC, where that layer comes nearest to the bare defect, though a lone interstitial inside that layer counts from the edge at its own place. A built-in field makes that edge vary with depth, which moves any energy that changes the charge. A binding energy is what it takes to remove the passivant, and a reaction energy is negative where passivation gives energy off. An energy at an edge or at mid-gap has the Fermi level there in 4H-SiC, and each defect in its lowest held charge. Atoms keep their numbers in the clean stack, added ones follow those, and z runs across the layers. Each near atom is at its periodic image nearest the defect, so a bond may cross the cell's edge. An IAO charge is an atom's charge in our DFT code's intrinsic atomic orbitals.", "band_edges_eV": {"HSE06": {"4H-SiC": {"valence": 0.0, "conduction": 3.13}, "amorphous SiO₂": {"valence": -2.38, "conduction": 5.09}}, "HISS": {"4H-SiC": {"valence": 0.0, "conduction": 3.67}, "amorphous SiO₂": {"valence": -2.7, "conduction": 5.84}}, "TASK": {"4H-SiC": {"valence": 0.0, "conduction": 2.96}, "amorphous SiO₂": {"valence": -2.2, "conduction": 6.3}}, "r²SCAN": {"4H-SiC": {"valence": 0.0, "conduction": 2.6}, "amorphous SiO₂": {"valence": -1.98, "conduction": 4.39}}, "G₀W₀ from HSE06, in the bulk crystal, on HSE06's scale, with no like correction to the defect's levels": {"known_error": "G₀W₀'s edges aren't shown to be better than the hybrids'. It has no vertex terms or vibrations, its gap of Si is 1.41 eV, or 26% over the 1.12 measured at room temperature, and a start from r²SCAN made seven crystals' gaps 6 to 15% narrower.", "4H-SiC": {"valence": -0.68, "conduction": 3.01}}}, "binding_energy_eV": {"against a free H atom": {"with both in charge 0": {"HSE06": 1.63, "HISS": 1.79, "r²SCAN": 1.78}, "at the valence edge": {"HSE06": 3.09, "HISS": 3.45, "r²SCAN": 2.86}, "at mid-gap": {"HSE06": 1.63, "HISS": 1.79, "r²SCAN": 1.78}, "at the conduction edge": {"HSE06": 2.17, "HISS": 2.41, "r²SCAN": 2.12}}, "against interstitial H, as found at one place 6.8 Å into the 4H-SiC": {"at the valence edge, where HSE06 gives that the charge +1": {"HSE06": 1.42, "r²SCAN": 1.55}, "at mid-gap, where HSE06 gives that the charge +1": {"HSE06": 1.52, "r²SCAN": 1.77}, "at the conduction edge, where HSE06 gives that the charge −1": {"HSE06": 1.0, "r²SCAN": 1.02}}}, "reaction_energy_at_mid-gap_eV": {"exchanging atoms with H₂ molecules": {"HSE06": 0.64, "HISS": 0.47, "r²SCAN": 0.56}}, "effect on the gap of 4H-SiC": {"bare, it is neutral across the gap; with the passivant, it has a deep level in the gap": ["HSE06", "HISS", "TASK", "r²SCAN"]}, "lowest_held_charges_as_the_Fermi_level_rises_through_that_gap": {"bare": {"HSE06": ["0"], "HISS": ["0"], "TASK": ["0"], "r²SCAN": ["0"]}, "passivated": {"HSE06": ["+1", "0", "−1"], "HISS": ["+1", "0", "−1"], "TASK": ["+1", "0", "−1"], "r²SCAN": ["+1", "0", "−1"]}}, "charge_transition_levels_eV": {"bare": "No deep level was found.", "passivated": {"+1/0": {"HSE06": 1.47, "HISS": 1.66, "TASK": 1.25, "r²SCAN": 1.09}, "0/−1": {"HSE06": 2.59, "HISS": 3.05, "TASK": 2.3, "r²SCAN": 2.25}}}, "agreement_of_the_functionals": {"spread_of_the_binding_energy_at_mid-gap": "0.16 eV, or 10% of HSE06's binding energy", "all_give_the_reaction_with_the_elements_one_sign": true}, "bare_at_mid-gap_in_HSE06": [{"charge": "0", "net_spin_moment_mu_B": 0, "atoms": [{"atom": "C248", "bonds_angstrom": {"C74": 1.652, "C106": 1.656, "C94": 1.662, "C88": 1.69}, "bond_angles_degrees": [109.1, 109.1, 109.2, 109.7, 109.7, 109.9], "iao_charge": 0.09}], "new_bonds_angstrom": {"C74–C248": 1.65, "C88–C248": 1.69, "C94–C248": 1.66, "C106–C248": 1.66}, "largest_move_of_a_host_atom_angstrom": {"within 5 Å": 0.22, "beyond": 0.06}, "included_correction_for_periodic_images_eV": 0.0}], "passivated_in_HSE06": [{"charge": "+1", "net_spin_moment_mu_B": 0, "atoms": [{"atom": "C248", "bonds_angstrom": {"C106": 1.522, "C74": 1.523, "C94": 1.533}, "bond_angles_degrees": [119.3, 119.6, 119.8], "iao_charge": 0.17}, {"atom": "H249", "bonds_angstrom": {"C88": 1.083}, "iao_charge": 0.18}], "new_bonds_angstrom": {"C74–C248": 1.52, "C88–H249": 1.08, "C94–C248": 1.53, "C106–C248": 1.52}, "largest_move_of_a_host_atom_angstrom": {"within 5 Å": 0.26, "beyond": 0.07}, "localised_orbitals": [{"eV": 1.75, "spin": "both", "filling": 0.0, "share_on_the_near_atoms": 0.78, "largest_shares": {"C248": 0.3, "C106": 0.05, "C74": 0.05, "C94": 0.05}}], "included_correction_for_periodic_images_eV": 0.07}, {"charge": "0", "net_spin_moment_mu_B": 1, "atoms": [{"atom": "C248", "bonds_angstrom": {"C106": 1.564, "C74": 1.565, "C94": 1.573}, "bond_angles_degrees": [119.5, 119.9, 120.2], "iao_charge": -0.04}, {"atom": "H249", "bonds_angstrom": {"C88": 1.092}, "iao_charge": 0.2}], "new_bonds_angstrom": {"C74–C248": 1.56, "C88–H249": 1.09, "C94–C248": 1.57, "C106–C248": 1.56}, "largest_move_of_a_host_atom_angstrom": {"within 5 Å": 0.24, "beyond": 0.07}, "hirshfeld_spins": {"C248": 0.42}, "hyperfine_couplings_MHz": [{"atom": "C248", "isotope": "C-13", "isotropic": 101.8, "principal_values": [39.7, 39.7, 226.0]}, {"atom": "Si105", "isotope": "Si-29", "isotropic": -58.7, "principal_values": [-65.1, -56.0, -55.0]}, {"atom": "Si73", "isotope": "Si-29", "isotropic": -55.2, "principal_values": [-61.5, -52.6, -51.6]}, {"atom": "Si93", "isotope": "Si-29", "isotropic": -53.2, "principal_values": [-59.1, -50.8, -49.7]}], "localised_orbitals": [{"eV": 1.2, "spin": "up", "filling": 1.0, "share_on_the_near_atoms": 0.78, "largest_shares": {"C248": 0.32, "C106": 0.06, "C74": 0.06, "C94": 0.06}}, {"eV": 3.02, "spin": "down", "filling": 0.0, "share_on_the_near_atoms": 0.69, "largest_shares": {"C248": 0.27, "H249": 0.04}}], "included_correction_for_periodic_images_eV": 0.0, "near_atoms_angstrom": {"C248": [0.0, -0.82, 0.01], "H249": [0.0, 0.82, -0.01], "C74": [-0.79, -0.88, -1.34], "C94": [1.57, -0.88, 0.0], "C106": [-0.79, -0.89, 1.36], "C88": [0.01, 1.91, -0.01], "Si109": [-0.89, 2.36, 1.53], "Si77": [-0.89, 2.36, -1.56], "Si95": [1.8, 2.36, 0.0], "Si55": [0.01, -0.22, -2.96], "Si119": [0.03, -0.22, 2.98], "Si75": [2.59, -0.22, -1.5], "Si99": [-2.61, -0.23, 1.48], "Si107": [2.6, -0.22, 1.5], "Si67": [-2.62, -0.22, -1.48], "Si93": [1.75, -2.77, 0.0], "Si73": [-0.89, -2.77, -1.52], "Si105": [-0.9, -2.77, 1.53], "C112": [0.87, -3.38, 1.54]}}, {"charge": "−1", "net_spin_moment_mu_B": 0, "atoms": [{"atom": "C248", "bonds_angstrom": {"C74": 1.599, "C106": 1.6, "C94": 1.61}, "bond_angles_degrees": [118.5, 119.1, 119.2], "iao_charge": -0.29}, {"atom": "H249", "bonds_angstrom": {"C88": 1.089}, "iao_charge": 0.21}], "new_bonds_angstrom": {"C74–C248": 1.6, "C88–H249": 1.09, "C94–C248": 1.61, "C106–C248": 1.6}, "largest_move_of_a_host_atom_angstrom": {"within 5 Å": 0.19, "beyond": 0.06}, "localised_orbitals": [{"eV": 1.98, "spin": "both", "filling": 1.0, "share_on_the_near_atoms": 0.74, "largest_shares": {"C248": 0.33, "C74": 0.05, "C94": 0.05, "C106": 0.05}}], "included_correction_for_periodic_images_eV": 0.08}], "hydrogen's_vibrations_in_r²SCAN": {"charge": "0", "stretches_with_only_that_bond's_atoms_moving_per_cm": [{"bond": "C88–H249", "length_angstrom": 1.096, "with_H": {"harmonic": 2834, "anharmonic_fundamental": 2551}, "with_D": {"harmonic": 2081, "anharmonic_fundamental": 1932}}], "harmonic_modes_of_its_H_with_all_other_atoms_held_per_cm": [915, 918, 2742], "their_zero_point_energy_eV": {"H": 0.284, "D": 0.201}}, "higher_forms_with_the_passivant": {"charge +1": {"HSE06": [{"eV_higher": 0.1, "net_spin_moment_mu_B": 0, "new_bonds_angstrom": {"C74–C248": 1.52, "C88–C248": 1.53, "C94–C248": 1.52, "C106–H249": 1.08}}], "r²SCAN": [{"eV_higher": 0.04, "net_spin_moment_mu_B": 0, "new_bonds_angstrom": {"C74–C248": 1.53, "C88–C248": 1.54, "C94–C248": 1.53, "C106–H249": 1.09}}, {"eV_higher": 0.11, "net_spin_moment_mu_B": 0, "new_bonds_angstrom": {"C74–C248": 1.53, "C88–C248": 1.54, "C94–H249": 1.09, "C106–C248": 1.53}}, {"eV_higher": 0.15, "net_spin_moment_mu_B": 0, "new_bonds_angstrom": {"C74–H249": 1.09, "C88–C248": 1.54, "C94–C248": 1.53, "C106–C248": 1.54}}, {"eV_higher": 1.26, "net_spin_moment_mu_B": 0, "new_bonds_angstrom": {"C74–C248": 1.69, "Si77–H249": 1.7, "C88–C248": 1.66, "C88–H249": 1.11, "C94–C248": 1.66, "C106–C248": 1.64}, "broken_bonds_angstrom": {"Si77–C88": 2.39}}, {"eV_higher": 1.29, "net_spin_moment_mu_B": 0, "new_bonds_angstrom": {"C74–C248": 1.69, "Si77–H249": 1.69, "C88–C248": 1.66, "C88–H249": 1.11, "C94–C248": 1.64, "C106–C248": 1.65}, "broken_bonds_angstrom": {"Si77–C88": 2.43}}]}, "charge 0": {"HSE06": [{"eV_higher": 0.05, "net_spin_moment_mu_B": 1, "new_bonds_angstrom": {"C74–C248": 1.57, "C88–C248": 1.57, "C94–C248": 1.57, "C106–H249": 1.09}}], "r²SCAN": [{"eV_higher": 0.06, "net_spin_moment_mu_B": 1, "new_bonds_angstrom": {"C74–H249": 1.1, "C88–C248": 1.58, "C94–C248": 1.57, "C106–C248": 1.58}}, {"eV_higher": 2.13, "net_spin_moment_mu_B": 1, "new_bonds_angstrom": {"C74–C248": 1.71, "Si77–H249": 1.8, "C88–C248": 1.63, "C88–H249": 1.09, "C94–C248": 1.65, "C106–C248": 1.65}, "broken_bonds_angstrom": {"Si77–C88": 2.86}}, {"eV_higher": 2.53, "net_spin_moment_mu_B": 1, "new_bonds_angstrom": {"Si67–H249": 1.8, "C74–C248": 1.67, "C88–C248": 1.73, "C94–C248": 1.65, "Si99–H249": 1.81, "C106–C248": 1.68}}]}, "charge −1": {"HSE06": [{"eV_higher": 0.12, "net_spin_moment_mu_B": 0, "new_bonds_angstrom": {"C74–C248": 1.61, "C88–C248": 1.58, "C94–C248": 1.6, "C106–H249": 1.1}}], "r²SCAN": [{"eV_higher": 0.06, "net_spin_moment_mu_B": 0, "new_bonds_angstrom": {"C74–C248": 1.61, "C88–C248": 1.59, "C94–C248": 1.61, "C106–H249": 1.1}}, {"eV_higher": 0.11, "net_spin_moment_mu_B": 0, "new_bonds_angstrom": {"C74–H249": 1.1, "C88–C248": 1.59, "C94–C248": 1.6, "C106–C248": 1.61}}, {"eV_higher": 0.22, "net_spin_moment_mu_B": 0, "new_bonds_angstrom": {"C74–C248": 1.62, "C94–C248": 1.63, "C106–C248": 1.62, "C248–H249": 1.11}}]}}, "charges_tried_and_not_held_with_the_passivant": {"r²SCAN": {"+3": "a hole lay in the stack's own filled states, wholly or in part", "+2": "a hole lay in the stack's own filled states, wholly or in part", "−2": "an electron lay in the stack's own empty states, wholly or in part", "−3": "an electron lay in the stack's own empty states, wholly or in part"}}, "run_times": ["r²SCAN relaxation in our DFT code, 63 runs (247 to 248 atoms): 31 to 516 s each on 16 vCPUs (AMD EPYC, Intel Xeon, Intel Xeon 6975P-C, Intel Xeon Platinum 8259CL).", "search of the defect's forms with the learned potential PET-MAD, 6 runs (247 to 248 atoms): 297 to 766 s each on 16 vCPUs (AMD EPYC).", "r²SCAN single point with a search for lower states in our DFT code, 10 runs (247 to 248 atoms): 73 to 252 s each on 16 vCPUs (AMD EPYC, Intel Xeon).", "r²SCAN rough single points on the proposed forms in our DFT code, 16 runs (247 to 248 atoms): 19 to 294 s each on 16 vCPUs (AMD EPYC, Intel Xeon, Intel Xeon 6975P-C, Intel Xeon Platinum 8488C).", "relaxations with a learned potential, and not DFT, 18 runs (247 to 248 atoms): 4 to 15 s each on one shared H100.", "HSE06 relaxation in our DFT code, 6 runs (247 to 248 atoms): 183 to 779 s each on 16 vCPUs (AMD EPYC, Intel Xeon).", "HSE06 single point with a search for lower states in our DFT code, 2 runs (247 to 248 atoms): 27 to 29 s each on one H200.", "HSE06 relaxation in our DFT code, 7 runs (247 to 248 atoms): 14 to 25 s each on one H100.", "HSE06 single point with a search for lower states in our DFT code, 4 runs (247 to 248 atoms): 599 to 2,117 s each on 16 vCPUs (AMD EPYC, AMD EPYC 9755, Intel Xeon).", "HISS single point with a search for lower states in our DFT code, 4 runs (247 to 248 atoms): 738 to 1,534 s each on 16 vCPUs (AMD EPYC, Intel Xeon).", "HISS single point with a search for lower states in our DFT code (247 atoms): 47 s on one H200.", "TASK single point with a search for lower states in our DFT code, 5 runs (247 to 248 atoms): 69 to 282 s each on 16 vCPUs (AMD EPYC, AMD EPYC 9755, Intel Xeon).", "r²SCAN relaxation in our DFT code, 9 runs (248 atoms): 10 to 20 s each on one H100.", "r²SCAN displacements of hydrogen in our DFT code (248 atoms): 916 s on 16 vCPUs (Intel Xeon).", "HSE06 relaxation in our DFT code, 4 runs (248 atoms): 12 to 24 s each on one H200.", "HSE06 single point with a search for lower states in our DFT code, 2 runs (248 atoms): 27 to 30 s each on one H100."]}